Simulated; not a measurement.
{"formula": "K4CdP2", "space_group": "R-3m", "property": "spin–orbit splittings at the band edges", "method": {"name": "r²SCAN with spin–orbit coupling", "program": "dft", "known_error": "In our tests on 11 semiconductors with no atom heavier than tellurium, r²SCAN's split-off energies were typically 5% under the measured ones (in Carrier and Wei, arXiv:cond-mat/0403409), while its gaps are usually too narrow, and its spin splittings have had only one test against measurement (Sakano et al., arXiv:1205.3005)."}, "notes": ["The bands, and so the gap, were made self-consistent with spin–orbit coupling, with no atom moved.", "The crystal has an inversion, which with time reversal keeps every level twofold, so no band's spins are split.", "Coordinates of k are in the reciprocal axes of the conventional cell.", "The remaining notes are on the crystal's structure and ground state.", "The gap in r²SCAN+rVV10 is typically 20 to 30% too narrow, by our tests."], "values": {"r²SCAN_gap_without_the_coupling_eV": 1.21, "r²SCAN_gap_with_the_coupling_eV": 1.21, "valence_top_at": "zone-boundary point k = (0, 0.5, 1)", "conduction_bottom_at": "Γ", "valence_spin_splitting_meV": 0, "valence_spin_splitting_coefficient_α_eV_Å": 0, "conduction_spin_splitting_meV": 0, "conduction_spin_splitting_coefficient_α_eV_Å": 0}, "structure": {"cell": {"a": 5.64, "c": 26.948}, "sites": [["K", "6c", 0, 0, 0.2079], ["K", "6c", 0, 0, 0.3925], ["Cd", "3a", 0, 0, 0], ["P", "6c", 0, 0, 0.0887]], "relaxed_in": "r²SCAN+rVV10", "starting_structure": "a calculated one from the Materials Project"}, "ground_state": {"method": "r²SCAN+rVV10", "program": "dft", "energy_above_hull_meV_per_atom": 0, "magnetic_order": "none"}, "notes_on_the_results": {"notes": ["Without the coupling, neither edge is a threefold level that lies clear of the other bands, so no split-off energy is given."]}, "run_times": {"this_property": ["r²SCAN single point, 2 runs (7 atoms): 6 s (32 k-points) and 9 s (196 k-points) on 4 vCPUs (AMD EPYC).", "r²SCAN single point with band energies, 2 runs (7 atoms, 32 k-points): 7 s (bands at 21 k-points) and 8 s (bands at 47 k-points) on 4 vCPUs (AMD EPYC).", "r²SCAN+SOC single point with band energies (7 atoms, 32 k-points, with a search for the band edges over many further k-points): 8 s on 16 vCPUs (AMD EPYC).", "Together these used 4.1 vCPU-minutes."]}}